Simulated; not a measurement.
{"formula": "Sr2Cu3ZnGe4", "space_group": "P-4m2", "property": "relaxed structure and formation energy", "method": {"name": "r²SCAN", "program": "dft", "known_error": "On alloys and other crystals with few anions or none in our tests, it missed measured formation enthalpies by 0.05 eV per atom and volumes by 1.5% on average. Its competing phases and elements may have used any of our builds. Put on one zero, their energies agreed within 0.13 meV per atom in nine of ten, but about one magnetic run in fifty ended in another state."}, "notes": ["A learned potential took the relaxation's first steps, and DFT finished it. No distortion of lower symmetry was looked for, except any that an order of spins or orbitals brings, so the crystal may be unstable against one.", "The hull is built from a list of measured and predicted phases of these elements, in the same method. Most of those were relaxed by a learned potential and then loosely by DFT, which in a few left the potential's cell as it was.", "In our tests the cohesive energies of 22 transition metals missed by 0.4 eV per atom on average, and a compound carries its elements' errors in proportion.", "The states at the Fermi level are averaged over about 0.1 eV.", "A label such as Cu1 counts that element's sites, in the structure's order.", "The formation energy is relative to fcc Sr (ferromagnetic in r²SCAN, unlike the real metal; the moments lower that metal by about 8 meV per Sr atom), fcc Cu, hcp Zn and diamond Ge.", "Our list of phases has no other structure of this formula, so none was compared."], "values": {"formation_energy_eV_per_atom": -0.385, "energy_above_hull_meV_per_atom": 30, "cohesive_energy_eV_per_atom": 3.61, "band_gap_eV": 0.0, "states_at_fermi_level_per_eV_per_atom": 0.34, "unenhanced_sommerfeld_coefficient_mJ_per_K2_per_mol_of_atoms": 0.81, "density_g_per_cm3": 6.4, "volume_Å3_per_atom": 18.74, "magnetic_order": "none", "dimensions_of_bonding": 3, "is_polar": false, "nearest_neighbours_Å": {"Cu–Ge": 2.48, "Zn–Ge": 2.54, "Sr–Ge": 3.23}, "neighbours": {"Sr": "8 Ge (4 at 3.23 and 4 at 3.36 Å), 6 Cu (4 at 3.26 and 2 at 3.36 Å) and 2 Zn at 3.36 Å [1 more Ge at 4.00 Å]", "Cu1": "4 Ge at 2.54 Å, 4 Zn at 3.00 Å and 4 Sr at 3.36 Å", "Cu2": "5 Ge (1 at 2.48 and 4 at 2.50 Å) and 4 Sr at 3.26 Å", "Zn": "4 Ge at 2.54 Å, 4 Cu at 3.00 Å and 4 Sr at 3.36 Å", "Ge1 and Ge2": "4 Cu at 2.50 Å, 4 Ge at 3.00 Å and 4 Sr at 3.36 Å [distorted cuboctahedron]", "Ge3": "3 Cu (1 at 2.48 and 2 at 2.54 Å), 2 Zn at 2.54 Å and 4 Sr at 3.23 Å"}, "lowest_mixture_of_other_formulas": [{"formula": "SrCu2Ge2", "space_group": "I4/mmm", "share_of_atoms": 0.5, "formation_energy_eV_per_atom": -0.403, "structure_is_from": "the Materials Project"}, {"formula": "SrCuZnGe2", "space_group": "I-4m2", "share_of_atoms": 0.5, "formation_energy_eV_per_atom": -0.426, "structure_is_from": "OQMD"}], "energy_above_that_mixture_meV_per_atom": 30}, "structure": {"cell": {"a": 4.243, "c": 10.413}, "sites": [["Sr", "2g", 0, 0.5, 0.2501], ["Cu", "1a", 0, 0, 0], ["Cu", "2g", 0, 0.5, 0.6278], ["Zn", "1b", 0.5, 0.5, 0], ["Ge", "1c", 0.5, 0.5, 0.5], ["Ge", "1d", 0, 0, 0.5], ["Ge", "2g", 0, 0.5, 0.8657]], "relaxed_in": "r²SCAN", "before_relaxation": {"source": "a calculated one from the Alexandria database", "space_group": "P-4m2", "cell": {"a": 4.286, "c": 10.522}, "sites": [["Sr", "2g", 0, 0.5, 0.2501], ["Cu", "1a", 0, 0, 0], ["Cu", "2g", 0, 0.5, 0.6287], ["Zn", "1b", 0.5, 0.5, 0], ["Ge", "1c", 0.5, 0.5, 0.5], ["Ge", "1d", 0, 0, 0.5], ["Ge", "2g", 0, 0.5, 0.865]]}}, "notes_on_the_results": {"notes": ["No lower state came from starting with parallel or opposed spins."]}, "run_times": {"relaxation_and_ground_state": ["The learned potential PET-MAD, first guess at the structure, which DFT may not use (10 atoms): 13 s on 4 vCPUs (AMD EPYC).", "r²SCAN single point, 9 runs (10 atoms): from 13 s (196 k-points, light settings) to 27 s (196 k-points, spin-polarised, light settings) on 4 vCPUs (AMD EPYC), summing to 3.0 min.", "r²SCAN single point, 3 runs (20 atoms, spin-polarised, light settings): from 14 s (98 k-points) to 21 s (108 k-points) on 16 vCPUs (AMD EPYC), summing to 49 s.", "r²SCAN relaxation (10 atoms, 196 k-points, 5 steps): 22 s on 4 vCPUs (AMD EPYC).", "r²SCAN relaxation (10 atoms, 486 k-points, 4 steps): 15 s on 16 vCPUs (Intel Xeon).", "r²SCAN single point with band energies (10 atoms, 256 k-points, bands at 126 k-points): 15 s on 16 vCPUs (AMD EPYC).", "Together these used 35 vCPU-minutes."]}}